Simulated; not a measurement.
{"formula": "K2InTiCl6", "space_group": "P-1", "property": "refractive index and optical absorption", "method": {"name": "r²SCAN+U+rVV10 by independent particles, moved to HSE06's gap, without excitons, local fields, phonons or spin–orbit coupling", "program": "dft", "known_error": "We have no test on magnets, and in our tests on 54 other crystals with direct gaps over 1.2 eV, it missed the refractive index measured below the gap by 3% on average."}, "notes": ["In a magnet one shift for all transitions is crude, and those within an ion's own shell, which colour many such crystals, are missing.", "Spin–orbit coupling, which is left out, may change the gap and this spectrum.", "The onsets share the error of HSE06's gap. In our tests on 44 magnetic insulators of 3d metals, HSE06 missed the measured gap, mostly an edge of absorption, by 0.7 eV on average, and was usually too wide.", "Coordinates of k are in the reciprocal axes of the conventional cell.", "The remaining notes are on the crystal's structure and ground state.", "In our tests on five chlorides and bromides, the gap in r²SCAN with a U was up to 1.5 eV too narrow.", "r²SCAN+U+rVV10 can choose the wrong magnetic order, or give one to a crystal that really has none.", "A U can give moments to a compound with one d electron that really has none, as it does the metal SrVO₃, and VO₂, whose ions really pair.", "With a U, an order of the d orbitals can distort a crystal far more than it really does."], "caution": "The crystal's structure or ground state is in some doubt; see the notes after the results.", "values": {"refractive_index_at_long_wavelengths": 1.85, "electronic_permittivity": 3.44, "refractive_index_at_589_nm": 1.94, "refractive_index_at_589_nm_by_polarisation": {"at 24° from b": 1.91, "at 32° from a": 1.94, "at 60° from a": 1.97}, "birefringence_at_long_wavelengths": 0.042, "birefringence_at_589_nm": 0.056, "abbe_number": null, "onset_of_direct_absorption_at_1_per_μm_eV": 2.72, "onset_above_band_gap_eV": 0.13, "onset_of_direct_absorption_at_10_per_μm_eV": 3.16, "direct_absorption_at_589_nm_per_μm": 0, "efficiency_of_an_ideal_solar_cell_0.5_μm_thick_by_direct_absorption_percent": 7.6}, "structure": {"cell": {"a": 6.829, "b": 7.043, "c": 7.604, "alpha": 64.99, "beta": 63.79, "gamma": 65}, "sites": [["K", "2i", 0.269, 0.2312, 0.2689], ["In", "1a", 0, 0, 0], ["Ti", "1h", 0.5, 0.5, 0.5], ["Cl", "2i", 0.1707, 0.3722, 0.6582], ["Cl", "2i", 0.2748, 0.8123, 0.6424], ["Cl", "2i", 0.3933, 0.7218, 0.1848]], "relaxed_in": "r²SCAN+U+rVV10 (U = 1.4 eV on Ti)", "starting_structure": "a calculated one from the Alexandria database"}, "ground_state": {"method": "r²SCAN+U+rVV10", "program": "dft", "energy_above_hull_meV_per_atom": 39, "magnetic_order": "ferromagnetic", "kind_of_order_is_decided_in_this_method": false}, "notes_on_the_results": {"notes": ["Every transition is moved up by 0.95 eV, which makes the least direct gap 2.70 eV, as in HSE06. The band gap in HSE06 is 2.59 eV, and without phonons nothing is absorbed between the two.", "The transition across r²SCAN+U+rVV10's least direct gap, at a point near k = (−0.1, 0.33, 0.5), is weak: its Kane energy 2|p|²/m is 0.01 eV, as a mean over polarisations. The first transition at that point whose mean Kane energy is 1 eV or more lies 2.92 eV higher.", "The polarisations' onsets lie close together: their spread, from where one reaches 1 per μm to where all do, is 0.06 eV.", "Up to 10 eV, the mean ε₂, smoothed by 0.1 eV, has 5 peaks, of which the lowest in energy and the most prominent are 1.2 at 3.2 eV, 2.7 at 4.8 eV, 2.9 at 6.8 eV and 2.6 at 7.9 eV.", "The mean index rises by 0.0970 from 656 to 486 nm, for an Abbe number of 9.7, which doesn't count, since the crystal absorbs at or near those wavelengths.", "Sunlight (AM1.5G) offers 5.1 mA/cm² above the band gap of 2.59 eV, of which a film 500 nm thick on a mirror, with no reflection at its front, absorbs 3.6 by direct transitions. With only the radiative loss of a perfect absorber with that gap, a film's efficiency would be 7.6%.", "The remaining notes are on the crystal's structure and ground state.", "The crystal's relaxation moved far from the starting structure.", "The crystal's relaxation began in space group R3 with 10 atoms in the primitive cell, and didn't keep that symmetry.", "The magnetic order is undecided, since the lowest states are too close to rank with confidence.", "The gap depends on the order: in r²SCAN+U+rVV10 and on the same k-points, another state, with opposed spins and no net moment, has a gap that is 0.11 eV wider."]}, "run_times": {"this_property": ["HSE06 single point with band energies (10 atoms, 3×3×3 k-mesh, bands at 9 k-points, spin-polarised): 25 s on 16 vCPUs (AMD EPYC).", "r²SCAN+U+rVV10 single point with independent-particle optics (10 atoms, 144 k-points, 72-point k-mesh for the optics, 99 bands, k·p interpolation between the k-points, spin-polarised): 66 s on 16 vCPUs (Intel Xeon).", "r²SCAN+U+rVV10 single point with independent-particle optics (10 atoms, 144 k-points, 1 k-point for the optics, 24 empty bands, spin-polarised): 46 s on 16 vCPUs (AMD EPYC).", "Together these used 37 vCPU-minutes."]}}